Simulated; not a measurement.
{"formula": "PdPtBi", "space_group": "C2/m", "property": "relaxed structure and formation energy", "method": {"name": "r²SCAN", "program": "dft", "known_error": "On compounds other than oxides and halides in our tests, it missed measured formation enthalpies by 0.06 eV per atom and volumes by 1.6% on average. Its competing phases and elements may have used any of our builds. Put on one zero, their energies agreed within 0.13 meV per atom in nine of ten, but about one magnetic run in fifty ended in another state."}, "notes": ["A learned potential took the relaxation's first steps, and DFT finished it. No distortion of lower symmetry was looked for, except any that an order of spins or orbitals brings, so the crystal may be unstable against one.", "The values with spin–orbit coupling rest on a further run, with no atom moved. All the others leave it out. In our tests on four compounds of Pb, formation energies lay 0.12 eV per atom below measured enthalpies on average without the coupling, and 0.03 below with it.", "The hull is built from a list of measured and predicted phases of these elements, in the same method. Most of those were relaxed by a learned potential and then loosely by DFT, which in a few left the potential's cell as it was.", "In our tests the cohesive energies of 22 transition metals missed by 0.4 eV per atom on average, and a compound carries its elements' errors in proportion.", "Without spin–orbit coupling, which lowers free atoms of Tl, Pb, Bi and Po, the cohesive energy is too high.", "The states at the Fermi level are averaged over about 0.1 eV.", "The formation energy is relative to fcc Pd (ferromagnetic in r²SCAN, unlike the real metal; the moments lower that metal by about 10 meV per Pd atom), fcc Pt and rhombohedral Bi.", "Our list of phases has no other structure of this formula, so none was compared."], "values": {"formation_energy_eV_per_atom": -0.192, "energy_above_hull_meV_per_atom": 39, "cohesive_energy_eV_per_atom": 4.21, "band_gap_eV": 0.0, "states_at_fermi_level_per_eV_per_atom": 0.51, "unenhanced_sommerfeld_coefficient_mJ_per_K2_per_mol_of_atoms": 1.2, "density_g_per_cm3": 14.05, "volume_Å3_per_atom": 20.11, "magnetic_order": "none", "formation_energy_with_spin_orbit_eV_per_atom": -0.103, "band_gap_with_spin_orbit_eV": 0.0, "states_at_fermi_level_with_spin_orbit_per_eV_per_atom": 0.56, "dimensions_of_bonding": 3, "is_polar": false, "nearest_neighbours_Å": {"Pd–Pd": 2.77, "Pt–Bi": 2.8}, "neighbours": {"Pd": "3 Pd (1 at 2.77 and 2 at 2.99 Å), 5 Pt (2 at 2.80, 1 at 2.85 and 2 at 2.95 Å) and 3 Bi (1 at 2.82 and 2 at 2.86 Å)", "Pt": "4 Bi (2 at 2.80, 1 at 2.85 and 1 at 3.03 Å), 5 Pd (2 at 2.80, 1 at 2.85 and 2 at 2.95 Å) and 1 Pt at 2.83 Å", "Bi": "4 Pt (2 at 2.80, 1 at 2.85 and 1 at 3.03 Å) and 3 Pd (1 at 2.82 and 2 at 2.86 Å)"}, "shortest_distances_of_other_pairs_Å": {"Bi–Bi": 3.45}, "lowest_mixture_of_other_formulas": [{"formula": "Pd5Bi2", "space_group": "C2/m", "share_of_atoms": 0.467, "formation_energy_eV_per_atom": -0.256, "structure_is_from": "the Materials Project"}, {"formula": "PtBi", "space_group": "P6_3/mmc", "share_of_atoms": 0.4, "formation_energy_eV_per_atom": -0.277, "structure_is_from": "the Materials Project"}, {"formula": "Pt", "share_of_atoms": 0.133}], "energy_above_that_mixture_meV_per_atom": 39}, "structure": {"cell": {"a": 8.808, "b": 4.178, "c": 6.858, "beta": 107.08}, "sites": [["Pd", "4i", 0.1265, 0, 0.4186], ["Pt", "4i", 0.4077, 0, 0.2929], ["Bi", "4i", 0.3109, 0, 0.8312]], "relaxed_in": "r²SCAN", "before_relaxation": {"source": "a calculated one from the Alexandria database", "space_group": "C2/m", "cell": {"a": 8.945, "b": 4.205, "c": 6.856, "beta": 106.83}, "sites": [["Pd", "4i", 0.1257, 0, 0.4175], ["Pt", "4i", 0.4066, 0, 0.2934], ["Bi", "4i", 0.313, 0, 0.8335]]}}, "notes_on_the_results": {"notes": ["No lower state came from starting with parallel or opposed spins."]}, "run_times": {"relaxation_and_ground_state": ["The learned potential PET-MAD, first guess at the structure, which DFT may not use (6 atoms): 16 s on 4 vCPUs (AMD EPYC).", "r²SCAN single point, 9 runs (6 atoms): from 10 s (72 k-points, spin-polarised) to 30 s (288 k-points, spin-polarised, light settings) on 4 vCPUs (AMD EPYC), summing to 2.7 min.", "r²SCAN single point, 4 runs (12 atoms, spin-polarised, light settings): from 13 s (160 k-points) to 16 s (144 k-points) on 16 vCPUs (AMD EPYC), summing to 56 s.", "r²SCAN relaxation (6 atoms, 384 k-points, 7 steps): 14 s on 16 vCPUs (AMD EPYC).", "r²SCAN single point with band energies (6 atoms, 400 k-points, bands at 482 k-points): 11 s on 16 vCPUs (AMD EPYC).", "r²SCAN single point with density of states (6 atoms, 192 k-points, 1,536-point k-mesh for the density of states): 11 s on 16 vCPUs (AMD EPYC).", "r²SCAN+SOC single point with density of states (6 atoms, 192 k-points, 1,536-point k-mesh for the density of states): 34 s on 16 vCPUs (AMD EPYC).", "Together these used 45 vCPU-minutes."]}}